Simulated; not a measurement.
{"formula": "YPt4", "space_group": "Imma", "property": "plasma frequency and Fermi velocity", "method": {"name": "r²SCAN", "program": "The DFT code and BoltzTraP2 26.3.1", "known_error": "In our tests on 28 metals, its plasma frequencies missed the measured ones by 13% in the median and were mostly too high, most of all in the magnets Fe and FeSn, at 1.7 and 2.6 times the measured."}, "notes": ["BoltzTraP2 interpolated the bands from 4098 irreducible k-points. The sums over the Fermi surface are at 300 K, without spin–orbit coupling. The plasma frequency is Drude's, unscreened. All electrons are taken to have one mean free path λ, which isn't calculated. Correlations that make electrons heavier are left out."], "caution": "The crystal's structure or ground state is in some doubt; see the notes after the results.", "structure": {"cell": {"a": 4.283, "b": 5.756, "c": 13.907}, "sites": [["Y", "4e", 0, 0.25, 0.3931], ["Pt", "4a", 0, 0, 0], ["Pt", "4e", 0, 0.25, 0.6075], ["Pt", "8h", 0, 0.0169, 0.8055]], "relaxed_in": "r²SCAN", "starting_structure": "a calculated one from the Alexandria database"}, "values": {"plasma_frequency_eV": 4.27, "rms_fermi_velocity_1e5_m_per_s": 4.31, "resistivity_times_mean_free_path_1e-16_ohm_m2": 13.2, "lowest_plasma_frequency_eV": 2.79, "highest_plasma_frequency_eV": 5.35, "resistivity_times_mean_free_path_along_best_axis_1e-16_ohm_m2": 9.0, "resistivity_times_mean_free_path_along_worst_axis_1e-16_ohm_m2": 28.8}, "ground_state": {"method": "r²SCAN", "program": "dft", "energy_above_hull_meV_per_atom": 37, "magnetic_order": "none"}, "notes_on_the_results": {"notes": ["The plasma frequency is 5.35 eV along b, 4.28 along a and 2.79 along c, with a root mean square of 4.27. On their own k-mesh, these sums have 0.64 states per eV and atom at the Fermi level.", "The resistivity times λ is 9.00 × 10⁻¹⁶ Ω m² along b, 12.2 along a and 28.8 along c, with a harmonic mean of 13.2.", "The remaining notes are on the crystal's structure and ground state.", "Another structure of this formula, one built by analogy in space group C2/m, lies 35 meV per atom below the crystal."]}, "run_times": {"this_property": ["r²SCAN single point with band energies, 14 runs (10 atoms, 243 k-points): from 10 s (bands at 93 k-points) to 43 s (bands at 665 k-points) on 16 vCPUs (AMD EPYC), summing to 5.0 min.", "BoltzTraP2, band interpolation and Boltzmann transport, 4 runs (10 atoms, 7 bands): from 4 s (93 irreducible k-points) to 14 s (1,331 irreducible k-points) on 4 vCPUs (AMD EPYC), summing to 31 s.", "BoltzTraP2, band interpolation and Boltzmann transport (10 atoms, 7 bands, 4,098 irreducible k-points): 1.7 min on 32 vCPUs (AMD EPYC).", "Together these used 2.2 vCPU-hours."]}}